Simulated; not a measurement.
{"formula": "Hg(OH)F", "space_group": "P2_12_12_1", "property": "Seebeck coefficient against doping and temperature", "of": {"carriers": "electrons"}, "method": {"name": "Boltzmann equation at a constant relaxation time, on HSE06's bands with spin–orbit coupling, as our own script fitted them to its levels and r²SCAN's", "program": "The DFT code and BoltzTraP2 26.3.1", "known_error": "In our only tests with gaps over 1 eV in r²SCAN, on three oxides and TiCoSb, whose gaps reach 2.2 eV, it fell short of all 14 measured coefficients, typically by a third."}, "notes": ["BoltzTraP2 interpolated the bands from 176 k-points that symmetry leaves distinct, and misses further points near the edges by about 1 meV.", "Each mass is that of one parabolic band with as many electrons and the same conductivity or Seebeck coefficient.", "The values without an axis are for grains of all orientations side by side.", "While one sign of carrier conducts, the coefficient depends on how the relaxation time changes with energy, and not on its length. The second set of values has scattering in proportion to the density of states, which in doped crystals missed measurements by more, nearly always falling short, and sometimes had the wrong sign.", "The highest power factor is sought among the dopings of 10¹⁷ to 10²¹ per cm³ that give the coefficient the carriers' own sign, and leave the Fermi level within 0.5 eV of the gap.", "Doping only moves the Fermi level in the static crystal's bands, which is crude at 10²¹ per cm³. Phonon drag and polarons are left out, and whether the crystal can be so doped or so heated isn't calculated.", "The remaining notes are on the crystal's structure and ground state.", "The gap in r²SCAN is typically 20 to 30% too narrow, by our tests."], "caution": "Some of these results are doubtful; see the notes after them.", "structure": {"cell": {"a": 4.945, "b": 5.969, "c": 6.921}, "sites": [["Hg", "4a", 0.2463, 0.0039, 0.1386], ["O", "4a", 0.0361, 0.9023, 0.3891], ["H", "4a", 0.1397, 0.4893, 0.1081], ["F", "4a", 0.0957, 0.392, 0.6109]], "relaxed_in": "r²SCAN", "starting_structure": "a measured one from the Crystallography Open Database"}, "values": {"net_doping_per_cm3": [1e+18, 1e+19, 1e+20, 1e+21], "seebeck_coefficient_microvolt_per_K": {"300 K": [-415, -224, -74, null], "600 K": [-505, -309, -132, null], "900 K": [-557, -360, -174, null]}, "seebeck_coefficient_with_scattering_by_density_of_states_microvolt_per_K": {"300 K": [-367, -181, -51, null], "600 K": [-458, -264, -97, null], "900 K": [-511, -314, -134, null]}, "seebeck_coefficient_by_axis_microvolt_per_K": {"a": {"300 K": [-414, -222, -73, null], "600 K": [-503, -307, -130, null], "900 K": [-556, -358, -172, null]}, "b": {"300 K": [-417, -225, -75, null], "600 K": [-507, -311, -134, null], "900 K": [-560, -363, -177, null]}, "c": {"300 K": [-415, -224, -73, null], "600 K": [-505, -309, -131, null], "900 K": [-557, -360, -174, null]}}, "conductivity_over_relaxation_time_1e18_per_ohm_m_s": {"300 K": [0.053, 0.53, 5.2, null], "600 K": [0.052, 0.52, 5.1, null], "900 K": [0.051, 0.51, 5.1, null]}, "conductivity_over_relaxation_time_by_axis_1e18_per_ohm_m_s": {"a": {"300 K": [0.049, 0.48, 4.7, null], "600 K": [0.048, 0.47, 4.6, null], "900 K": [0.047, 0.47, 4.6, null]}, "b": {"300 K": [0.04, 0.4, 4.0, null], "600 K": [0.04, 0.4, 4.0, null], "900 K": [0.04, 0.4, 4.0, null]}, "c": {"300 K": [0.07, 0.7, 6.9, null], "600 K": [0.069, 0.69, 6.8, null], "900 K": [0.068, 0.68, 6.7, null]}}, "fermi_level_above_the_conduction_band_bottom_eV": {"300 K": [-0.06, 0.01, 0.14, null], "600 K": [-0.17, -0.05, 0.12, null], "900 K": [-0.31, -0.12, 0.1, null]}, "conductivity_mass_in_electron_masses": {"300 K": [0.53, 0.54, 0.54, null], "600 K": [0.54, 0.54, 0.55, null], "900 K": [0.55, 0.55, 0.55, null]}, "seebeck_mass_in_electron_masses": {"300 K": [0.54, 0.55, 0.55, null], "600 K": [0.55, 0.55, 0.55, null], "900 K": [0.55, 0.55, 0.55, null]}, "highest_power_factor_over_relaxation_time_1e10_W_per_m_K2_s": {"300 K": 3.2, "600 K": 8.9, "900 K": 16}, "doping_at_that_power_factor_per_cm3": {"300 K": 4e+19, "600 K": 1e+20, "900 K": 2e+20}, "seebeck_coefficient_at_that_power_factor_microvolt_per_K": {"300 K": -129, "600 K": -134, "900 K": -134}, "gap_of_these_bands_eV": 2.73}, "ground_state": {"method": "r²SCAN", "program": "dft", "energy_above_hull_meV_per_atom": 0, "magnetic_order": "none"}, "notes_on_the_results": {"notes": ["The bands are r²SCAN's, corrected by a fit to HSE06's own levels at 40 k-points. Near the edges the fit misses a point that is left out of it by about 4 meV, on average.", "The bands have a gap of 2.73 eV, against a gap of 1.62 eV in r²SCAN with spin–orbit coupling.", "Within 0.3 eV of their bottom, the conduction bands have minima at Γ (one valley).", "A null Seebeck coefficient at one doping is where the Fermi level would lie over 0.5 eV beyond the gap, which wasn't calculated."]}, "run_times": {"this_property": ["r²SCAN+SOC single point with band energies, 5 runs (16 atoms, 48 k-points): from 14 s (bands at 33 k-points) to 26 s (bands at 71 k-points) on 16 vCPUs (AMD EPYC), summing to 96 s.", "Gaussian-process model of a hybrid's correction to the bands, 3 runs: 2 to 3 s each on 4 vCPUs (AMD EPYC), summing to 7 s.", "HSE06+SOC single point with band energies, 2 runs (16 atoms, 24 k-points, light settings): 3.0 min (bands at 12 k-points) and 4.6 min (bands at 18 k-points) on 16 vCPUs (Intel Xeon).", "BoltzTraP2, band interpolation and Boltzmann transport (16 atoms, 10 bands, 176 irreducible k-points): 6 s on 4 vCPUs (AMD EPYC).", "BoltzTraP2, band interpolation and search for valleys (16 atoms, 10 bands, 176 irreducible k-points): 4 s on 4 vCPUs (AMD EPYC).", "Together these used 2.5 vCPU-hours."]}}